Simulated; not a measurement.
{"formula": "C7H3O2N2Cl", "space_group": "P-1", "property": "relaxed structure and formation energy", "method": {"name": "r²SCAN+rVV10", "program": "dft", "known_error": "On molecular and organic crystals with hydrogen in our tests, none with a Hubbard U, it put 14 formation energies 0.1 eV per atom below their measured enthalpies, and made volumes 5% too small, on average. Its competing phases and elements may have used any of our builds. Put on one zero, their energies agreed within 0.13 meV per atom in nine of ten, but about one magnetic run in fifty ended in another state."}, "notes": ["The hull is built from a list of measured and predicted phases of these elements, in the same method. Most of those were relaxed by a learned potential and then loosely by DFT, which in a few left the potential's cell as it was.", "The formation energy leaves out zero-point energy, which matters with so much hydrogen.", "The cohesive energy is relative to free atoms, and not to free molecules.", "An organic compound can lie far above the hull and still keep, since its bonds change only over high barriers.", "A label such as C1 counts that element's sites, in the structure's order.", "The formation energy is relative to graphite, H₂ molecules, O₂ molecules, N₂ molecules and Cl₂ molecules.", "Our list of phases has no other structure of this formula, so none was compared.", "In a crystal of molecules, the gap in r²SCAN+rVV10 was typically 35 to 45% narrower than by G₀W₀ in our tests."], "caution": "Some of these results are doubtful; see the notes after them.", "values": {"formation_energy_eV_per_atom": 0.029, "energy_above_hull_meV_per_atom": 528, "cohesive_energy_eV_per_atom": 5.14, "band_gap_eV": 2.83, "gap_is_direct": false, "least_direct_gap_eV": 2.87, "density_g_per_cm3": 1.69, "volume_Å3_per_atom": 11.95, "magnetic_order": "none", "dimensions_of_bonding": 0, "is_polar": false, "nearest_neighbours_Å": {"C–H": 1.08, "C–N": 1.16, "O–N": 1.22, "C–C": 1.38, "C–Cl": 1.71}, "neighbours": {"C1": "2 C at 1.38 and 1.40 Å and 1 N at 1.46 Å", "C2, C3 and C4": "1 H at 1.08 Å and 2 C at 1.38 to 1.40 Å (C–C–C 118 to 120°)", "C5": "2 C at 1.39 and 1.40 Å (119° apart) and 1 Cl at 1.71 Å", "C6": "3 C (2 at 1.40 and 1 at 1.42 Å)", "C7": "1 N at 1.16 Å and 1 C at 1.42 Å (N–C–C 179°)", "H1, H2 and H3": "1 C at 1.08 Å", "O1 and O2": "1 N at 1.22 Å", "N1": "2 O at 1.22 Å (125° apart) and 1 C at 1.46 Å", "N2": "1 C at 1.16 Å", "Cl": "1 C at 1.71 Å"}, "lowest_mixture_of_other_formulas": [{"formula": "C", "share_of_atoms": 0.394}, {"formula": "NH4Cl", "space_group": "P-43m", "share_of_atoms": 0.3, "formation_energy_eV_per_atom": -0.706, "structure_is_from": "the Materials Project"}, {"formula": "CO2", "space_group": "Pa-3", "share_of_atoms": 0.2, "formation_energy_eV_per_atom": -1.384, "structure_is_from": "the Materials Project"}, {"formula": "N2", "space_group": "P4_2/mnm", "share_of_atoms": 0.083, "formation_energy_eV_per_atom": -0.047, "structure_is_from": "the Materials Project"}, {"formula": "C2Cl6", "space_group": "Pnma", "share_of_atoms": 0.022, "formation_energy_eV_per_atom": -0.301, "structure_is_from": "the Materials Project"}], "energy_above_that_mixture_meV_per_atom": 528}, "measured": ["Measured at 294 K: a = 7.226 Å, b = 7.761 Å, c = 7.797 Å, α = 110.27°, β = 91.86° and γ = 107.22° (Liu et al., Acta Crystallographica E, 2009; COD 2220544). The relaxed volume is 7.5% smaller. In the measured cell, the relaxed fractional coordinates put the farthest atom 0.43 Å from its measured place. One C atom's 2 nearest C in the measured crystal lie at a mean of 1.36 Å, and in the relaxed one the same atoms lie at a mean of 1.39 Å. Either the calculation or the measurement may be at fault, since published coordinates are often much less sure than the cell.", "Measured: volume 12.91 Å³/atom (294 K, diffraction)."], "structure": {"cell": {"a": 7.014, "b": 7.664, "c": 7.437, "alpha": 110.58, "beta": 91.28, "gamma": 105.16}, "sites": [["C", "2i", 0.0556, 0.1775, 0.2895], ["C", "2i", 0.1009, 0.8764, 0.2851], ["C", "2i", 0.095, 0.218, 0.7971], ["C", "2i", 0.1384, 0.9143, 0.7987], ["C", "2i", 0.1779, 0.0756, 0.3313], ["C", "2i", 0.2147, 0.1135, 0.8396], ["C", "2i", 0.4147, 0.2109, 0.9286], ["H", "2i", 0.1952, 0.7943, 0.3112], ["H", "2i", 0.155, 0.3728, 0.8308], ["H", "2i", 0.2272, 0.8309, 0.8328], ["O", "2i", 0.0944, 0.4494, 0.2143], ["O", "2i", 0.2065, 0.4887, 0.5044], ["N", "2i", 0.1259, 0.3878, 0.3394], ["N", "2i", 0.4235, 0.7098, 0.9969], ["Cl", "2i", 0.423, 0.1888, 0.4253]], "relaxed_in": "r²SCAN+rVV10", "before_relaxation": {"source": "a measured one from the Crystallography Open Database", "space_group": "P-1", "cell": {"a": 7.226, "b": 7.761, "c": 7.797, "alpha": 110.27, "beta": 91.86, "gamma": 107.22}, "sites": [["C", "2i", 0.0616, 0.1748, 0.2975], ["C", "2i", 0.0861, 0.8694, 0.271], ["C", "2i", 0.1103, 0.217, 0.8157], ["C", "2i", 0.129, 0.9094, 0.7883], ["C", "2i", 0.1693, 0.0695, 0.3283], ["C", "2i", 0.2137, 0.1118, 0.8413], ["C", "2i", 0.4133, 0.2033, 0.931], ["H", "2i", 0.1582, 0.7943, 0.2894], ["H", "2i", 0.1681, 0.3512, 0.8556], ["H", "2i", 0.2001, 0.8352, 0.8108], ["O", "2i", 0.1502, 0.4587, 0.2423], ["O", "2i", 0.2009, 0.4797, 0.5225], ["N", "2i", 0.1433, 0.387, 0.3587], ["N", "2i", 0.4264, 0.7276, 0.991], ["Cl", "2i", 0.412, 0.1774, 0.4289]]}}, "notes_on_the_results": {"notes": ["DFT reaches this structure both by itself and after a learned potential has taken the relaxation's first steps. No distortion of lower symmetry was looked for, except any that an order of spins or orbitals brings, so the crystal may be unstable against one.", "The crystal's relaxation moved far from the starting structure.", "Its volume ends 7% smaller than in the measured structure from which it began. The calculation leaves out thermal and zero-point expansion.", "The strongest bonds, judged by their lengths, form separate C₇H₃O₂N₂Cl groups, and the shortest contact between those is H–N at 2.37 Å. Between atoms other than H it is O–N at 2.86 Å.", "No moments survive from a start with parallel spins.", "The band gap is indirect, from the zone-boundary point k = (0, 0, 0.5) to Γ. The least direct gap lies at a point near k = (0.05, −0.23, 0.44). Here k is in the reciprocal axes of the conventional cell."]}, "run_times": {"relaxation_and_ground_state": ["The learned potential PET-MAD, first guess at the structure, which DFT may not use (30 atoms): 32 s on 4 vCPUs (AMD EPYC).", "r²SCAN+rVV10 single point, 2 runs (30 atoms, 36 k-points, spin-polarised): 10 to 12 s each on 16 vCPUs (AMD EPYC).", "r²SCAN+rVV10 relaxation, 5 runs (30 atoms): from 7 s (36 k-points, 2 steps) to 31 s (36 k-points, 21 steps) on 16 vCPUs (AMD EPYC), summing to 86 s.", "r²SCAN+rVV10 single point with band energies, 3 runs (30 atoms, 36 k-points): from 6 s (bands at 15 k-points) to 13 s (bands at 124 k-points) on 16 vCPUs (AMD EPYC), summing to 31 s.", "Together these used 39 vCPU-minutes."]}}